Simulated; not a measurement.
{"formula": "Y(NO3)3", "space_group": "P2_1/c", "property": "surface energy and band edges", "of": {"face": "(2 0 1)", "termination": "2 O (out of 5 O), with O (out of YNO2) at 0.62 Å, half a plane of N4O2 at 0.90 Å, Y (out of YNO2) at 1.22 Å, 2 O (out of 5 O) at 1.89 Å, O at 2.14 Å, 3 O (out of 5 O) at 2.34 Å, NO2 (out of YNO2) at 2.92 Å, half a plane of N4O2 at 3.20 Å, YNO (out of YNO2) at 3.55 Å, 3 O (out of 5 O) at 4.16 Å and O at 4.33 Å beneath it as cut"}, "method": {"name": "r²SCAN+rVV10 on a slab", "program": "dft"}, "notes": ["The cut isn't flat, but goes round some atoms.", "The cut breaks 2.9 Y–O (2.41 to 2.67 Å) bonds per nm², for the two new faces together.", "The slab is bare and stoichiometric. A learned potential (PET-OMat) chose its cut and starting positions, from which r²SCAN+rVV10 relaxed it.", "The remaining notes are on the crystal's structure and ground state.", "The gap in r²SCAN+rVV10 is typically 20 to 30% too narrow, by our tests."], "caution": "Some of these results are doubtful; see the notes after them.", "structure": {"cell": {"a": 10.876, "b": 6.098, "c": 9.567, "beta": 93.06}, "sites": [["Y", "4e", 0.2375, 0.178, 0.2105], ["N", "4e", 0.0075, 0.1123, 0.6715], ["N", "4e", 0.2894, 0.7288, 0.195], ["N", "4e", 0.3847, 0.2149, 0.9691], ["O", "4e", 0.0474, 0.2375, 0.5804], ["O", "4e", 0.0779, 0.07, 0.777], ["O", "4e", 0.0975, 0.5349, 0.8425], ["O", "4e", 0.2219, 0.6795, 0.6015], ["O", "4e", 0.2658, 0.2307, 0.9556], ["O", "4e", 0.3147, 0.5309, 0.1876], ["O", "4e", 0.3323, 0.6575, 0.7947], ["O", "4e", 0.4285, 0.1543, 0.085], ["O", "4e", 0.4445, 0.2385, 0.3687]], "relaxed_in": "r²SCAN+rVV10", "starting_structure": "a calculated one from the Materials Project", "slab": {"atoms": 156, "thickness_A": 13.8, "surface_cell": {"a": 6.1, "b": 22.51, "gamma": 90.0}}}, "values": {"surface_energy_J_per_m2": null, "ionisation_energy_eV": null, "electron_affinity_eV": null}, "ground_state": {"method": "r²SCAN+rVV10", "program": "dft", "energy_above_hull_meV_per_atom": 0, "magnetic_order": "none"}, "notes_on_the_results": {"notes": ["More than 3.5 Å below the face, neighbouring atoms move 0.9 Å against each other as the slab relaxes, so it may no longer be a piece of this crystal. So its figures are unreliable, and none is given as a value."], "on_the_method": {"known_error": "None applies, since it gives no value."}}, "run_times": {"this_property": ["The learned potential PET-OMat, first guess at the structure, which DFT may not use (52 atoms): 18 s on 4 vCPUs (AMD EPYC).", "The learned potential PET-OMat, screening and relaxations of candidate slabs, 5 runs: from 11 s (at most 128 atoms) to 21 min (at most 200 atoms, 7 faces) on 16 vCPUs (AMD EPYC), summing to 44 min.", "r²SCAN+rVV10 relaxation in a fixed cell, 5 runs (cell with vacuum): from 24 s (52 atoms, 6 k-points, 7 steps) to 2.7 min (156 atoms, 3 k-points, 11 steps) on 16 vCPUs (AMD EPYC), summing to 7.4 min.", "r²SCAN+rVV10 single point, 9 runs: from 8 s (52 atoms, 24 k-points) to 73 s (156 atoms, 8 k-points, cell with vacuum) on 16 vCPUs (AMD EPYC), summing to 4.9 min.", "r²SCAN+rVV10 single point (52 atoms, 36 k-points): 18 s on 16 vCPUs (AMD EPYC).", "r²SCAN+rVV10 single point with band energies, 4 runs: from 8 s (52 atoms, 12 k-points, bands at 1 k-point) to 2.5 min (156 atoms, 8 k-points, bands at 17 k-points, cell with vacuum) on 16 vCPUs (AMD EPYC), summing to 3.7 min.", "HSE06 single point (52 atoms, 12 k-points): 34 s on 16 vCPUs (AMD EPYC).", "HSE06 single point, 2 runs (cell with vacuum): 49 s (52 atoms, 4 k-points) and 80 s (104 atoms, 2 k-points) on 16 vCPUs (AMD EPYC).", "Together these used 17 vCPU-hours.", "These runs were for 3 cuts of its faces together."]}}